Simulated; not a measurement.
{"formula": "RbTl2NpCl8", "space_group": "P2/m", "property": "magnetic ground state among collinear orders", "method": {"name": "r²SCAN+rVV10", "program": "dft", "known_error": "On compounds of Ce, Yb and the actinides in our tests, it told rightly whether a magnet has a net moment or is an antiferromagnet in 29 of 41, and gave moments to 30 of 43 that have no magnetic order."}, "notes": ["The moments are spins alone, and a site's is that within a sphere whose radius is about 0.4 of its atom's shortest bond.", "A label such as Cl1 counts that element's sites, in the structure's order.", "The values with spin–orbit coupling rest on a further run, with no atom moved and the spins started along c. All the others leave it out. A small change in an actinide's spin doesn't show that the coupling matters little.", "The polarisation is averaged over about 0.1 eV.", "A partly filled 5f shell has several states in r²SCAN, and a calculation can end in one that is up to 0.1 eV per atom above the lowest, with another gap and another ranking of the magnetic orders.", "The moments on neptunium are the spins alone, without the orbital moment, which opposes the spin and is usually as large or larger. The real moments on neptunium, and their order, may be quite different, or they may vanish.", "r²SCAN+rVV10 can give a metal moments that are too large, or that the real one lacks, and can choose the wrong order."], "caution": "Some of these results are doubtful; see the notes after them.", "structure": {"cell": {"a": 5.797, "b": 9.474, "c": 7.16, "beta": 109.31}, "sites": [["Rb", "1a", 0, 0, 0], ["Tl", "2l", 0.5, 0.2361, 0.5], ["Np", "1b", 0, 0.5, 0], ["Cl", "2m", 0.5824, 0, 0.2815], ["Cl", "2n", 0.4547, 0.5, 0.2236], ["Cl", "4o", 0.0432, 0.2977, 0.7663]], "relaxed_in": "r²SCAN+rVV10", "starting_structure": "a calculated one from the Alexandria database"}, "values": {"magnetic_order": "ferromagnetic", "kind_of_order_is_decided_in_this_method": false, "net_moment_μB_per_formula_unit": 2.0, "magnetisation_T": 0.063, "site_moments_μB": {"Tl": -0.11, "Np": 2.77, "Cl1": -0.18, "Cl2": -0.07, "Cl3": -0.04}, "spin_polarisation_at_fermi_level_percent": 84, "whole_band_gap_of_the_insulating_spin_eV": 1.95, "with_spin_orbit": {"sizes_of_spin_moments_μB": {"Np": 2.6, "Cl": {"from": 0.04, "to": 0.17}}, "net_spin_moment_μB_per_formula_unit": 1.88}, "without_it_on_the_same_k_points": {"sizes_of_spin_moments_μB": {"Np": 2.77, "Cl": {"from": 0.04, "to": 0.18}}, "net_spin_moment_μB_per_formula_unit": 2.0}, "list_of_orders": [{"order": "parallel spins", "energy_meV_per_magnetic_atom": 0}, {"order": "spins opposed in all of the Np–Np pairs at 5.80 Å, all at 7.16 Å and none at 9.47 Å", "energy_meV_per_magnetic_atom": 0.6}, {"order": "spins opposed in none of the Np–Np pairs at 5.80 Å, half at 7.16 Å and none at 9.47 Å", "energy_meV_per_magnetic_atom": 28}, {"order": "spins opposed in none of the Np–Np pairs at 5.80 Å, all at 7.16 Å and all at 9.47 Å", "energy_meV_per_magnetic_atom": 31}]}, "ground_state": {"method": "r²SCAN+rVV10", "program": "dft", "energy_above_hull_meV_per_atom": 110}, "notes_on_the_results": {"notes": ["By their coarse meshes of k-points, the list's energies can be several meV off.", "The crystal's relaxation moved far from the starting structure.", "The crystal's strongest bonds, judged by their lengths, formed layers before its relaxation, and now form a three-dimensional network.", "The magnetic order is undecided, since the lowest states are too close to rank with confidence. One of them has opposed spins and no net moment, and the values are for another.", "This is the lowest state found from 14 collinear starts. The list's distances and energies, per Np, are from rougher runs with fewer k-points, on the structure relaxed from parallel spins. With the full k-points, and relaxed only where that promised a gain, the best other state lies 1.6 meV per Np higher. The list leaves out further states, from +32 up.", "It is a half-metal, with its gap in the minority spin. The polarisation's average reaches an edge of that gap, so the polarisation isn't a half-metal's 100% in the other spin, and the crystal may only be near one. r²SCAN puts the filled 5f levels of neptunium too high and the empty ones too low, which can close a gap, and then makes its magnetic order and spin polarisation unreliable. Such salts are usually insulators, so the real crystal may well have a gap."]}}